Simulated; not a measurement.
{"material": "amorphous Sb₄₉Ge₂₀Te₃₁", "family": "selector and phase-change alloys", "design": {"base": "Sb", "second": "Ge", "second_percent": 20, "third": "Te", "third_percent": 31, "fourth": null, "fourth_percent": 0}, "nominal_atomic_percent": {"Ge": 20.0, "Sb": 49.0, "Te": 31.0}, "method": "One cell of this glass, which learned potentials quenched from the melt and DFT then relaxed. One cell's values scatter about the glass's. The melts were cooled under a load, which was chosen to bring six trial glasses near their measured densities. So fast a quench leaves more disorder than a real glass has, and the composition may really crystallise or unmix. The cells were relaxed in r²SCAN+rVV10 at one k-point, without spin, first by VASP and then more tightly by our DFT code, which moved this cell's atoms by up to 0.43 Å. The density, the neighbours, the spectrum and HSE06's levels are our DFT code's, of the cells as it left them. The moduli, the formation energy and any dielectric constant are VASP's, of the cells as VASP had left them. A cell counts as relaxed if no force is over 0.15 eV/Å. A learned potential proposes how the ions follow a strain or a field, and directions in which it slides are pinned. That can leave one cell's modulus a fifth too high. The moduli are Voigt's averages, an upper bound. Neighbours are counted within 0.4 Å of the sum of their covalent radii but not across four-membered rings, and their means are over the atoms. The mean bond length averages each kind of bond's median. The formation energy is from the elements' crystals and molecules, whose runs had their own cutoff and k-meshes, with no correction. The electrons' responses are plain r²SCAN's. The spectrum is our DFT code's, of independent electrons on a 2×2×2 mesh, with the empty bands raised by HSE06's shift. Tauc's line is fitted where α is 100,000 to 400,000 per cm. The index is at 1550 nm, from that spectrum alone. The index leaves out the defects' absorption, below the Tauc gap or under 0.25 eV in r²SCAN. A nearly gapless cell's index can be a fifth from the others'. In plain r²SCAN this cell's gap is 0.38 eV at Γ, but 0.03 eV on the spectrum's mesh, so a gap at Γ overstates its band gap.", "check_against_measurements": {"summary": "Against measurements on chalcogenide films and glasses, this method's mean error, and its root-mean-square error in a change, were: density 3% low and 4% (32 cases, and 1 with no value); Young's modulus 14% low and 20% (32 cases); index 7% high and 11% (18 cases); dielectric constant κ 4% high and 24% (8 cases, and 2 with no value); Tauc gap 22% low and 29% (27 cases). Over amorphous materials of all sorts, they were 1% high and 2% for 50 bond lengths, and 1% high and 13% for 53 coordination numbers. Between like materials the Tauc gap did no better than predicting no change. There were too few cases to judge dielectric constant κ. No formation energy or thermal conductivity was compared. The check didn't have our DFT code's relaxation, spectra and levels, so the errors with those are untested.", "properties": {"density": {"bar": "met", "least_change_taken_as_resolved": "10%"}, "Young's modulus": {"bar": "missed, with an error in a change of 20%, against a bar of 13% and 44% for predicting no change", "least_change_taken_as_resolved": "22%"}, "refractive index": {"bar": "missed, with an error in a change of 11%, against a bar of 3.5% and 22% for predicting no change", "least_change_taken_as_resolved": "13%"}, "mean bond length": {"bar": "missed, with an error in a change of 2.7% among films, against a bar of 2% and 22% for predicting no change", "least_change_taken_as_resolved": "4%"}, "mean coordination number": {"bar": "missed, with an error in a change of 13% (15% among films), against a bar of 10% and 69% for predicting no change", "least_change_taken_as_resolved": "17%"}}, "failed": {"Tauc gap, between like materials": "an error in a change of 29%, against a bar of 9% and 24% for predicting no change"}}, "atoms_in_the_cell": {"Ge": 20, "Sb": 48, "Te": 30}, "density_g_per_cm3": 5.964, "youngs_modulus_gpa": null, "mean_coordination": 2.959, "mean_bond_length_angstrom": 2.797, "formation_energy_ev_per_atom": 0.087, "refractive_index": 5.574, "bulk_modulus_gpa": null, "shear_modulus_gpa": null, "hse06_gap_between_levels_at_gamma_ev": 0.507, "failures": ["It gave no response to a field. As VASP had left it, its gap in r²SCAN is under 0.25 eV, which is too narrow for a finite field."], "structure_from_the_learned_potential": {"cubic_cell_side_angstrom": 14.47, "positions_angstrom": {"Ge": [[8.088, 7.85, 14.246], [13.021, 9.842, 14.137], [7.814, 11.831, 6.857], [4.319, 1.119, 2.711], [4.396, 7.239, 5.001], [11.137, 5.361, 13.065], [13.398, 12.04, 5.848], [8.031, 5.308, 11.277], [2.131, 7.35, 13.201], [4.166, 14.347, 7.701], [2.83, 12.382, 11.199], [0.08, 9.688, 10.757], [2.67, 12.362, 7.177], [9.932, 11.739, 0.24], [14.374, 0.896, 7.138], [4.943, 8.162, 2.807], [12.112, 4.341, 11.055], [3.478, 6.526, 11.247], [7.945, 0.55, 8.624], [7.187, 9.709, 5.78]], "Sb": [[0.187, 12.27, 11.874], [10.902, 1.483, 14.223], [0.514, 3.746, 13.97], [9.945, 4.206, 9.525], [5.914, 5.112, 4.987], [7.236, 14.179, 1.294], [13.109, 8.685, 3.74], [12.485, 6.05, 0.79], [3.746, 10.656, 9.385], [2.789, 9.45, 2.088], [6.102, 2.429, 8.227], [9.115, 3.838, 13.87], [10.101, 4.843, 1.995], [8.097, 10.788, 10.488], [9.965, 0.179, 6.946], [1.062, 7.26, 2.622], [11.406, 10.278, 6.083], [3.95, 3.209, 5.797], [2.811, 10.527, 5.215], [1.162, 3.538, 8.982], [6.462, 12.767, 8.931], [10.147, 11.945, 8.125], [14.105, 4.487, 3.853], [0.661, 11.423, 0.083], [5.852, 5.838, 1.811], [3.054, 9.765, 13.725], [14.296, 0.231, 2.751], [5.656, 9.314, 11.21], [8.393, 13.453, 4.817], [1.92, 6.337, 5.37], [7.565, 4.809, 7.306], [11.386, 8.688, 1.397], [1.238, 0.838, 13.488], [9.215, 1.657, 10.696], [2.473, 5.525, 0.669], [0.622, 8.487, 6.789], [1.992, 8.357, 9.438], [14.162, 5.747, 10.063], [2.288, 4.061, 11.668], [4.904, 12.249, 0.531], [6.764, 10.105, 3.168], [12.796, 6.987, 7.847], [6.472, 6.944, 9.64], [8.426, 7.153, 2.335], [8.036, 2.963, 3.544], [3.744, 1.589, 12.199], [8.957, 8.249, 9.12], [12.891, 1.96, 11.955]], "Te": [[4.996, 8.829, 6.955], [12.865, 2.675, 1.967], [6.368, 3.134, 10.998], [0.233, 12.18, 8.148], [6.163, 1.255, 5.069], [8.768, 13.893, 13.374], [12.656, 0.041, 5.172], [10.283, 11.503, 3.829], [12.268, 9.238, 9.525], [9.601, 3.431, 5.868], [5.886, 6.57, 13.495], [2.525, 0.266, 9.877], [9.945, 7.624, 12.369], [4.902, 12.12, 4.086], [2.708, 3.231, 3.176], [11.739, 0.32, 10.02], [11.901, 6.21, 4.515], [13.745, 3.494, 6.47], [11.473, 11.222, 12.518], [2.183, 0.278, 5.699], [2.65, 13.941, 1.152], [12.745, 13.428, 0.806], [0.476, 11.596, 3.768], [3.242, 5.199, 8.135], [8.964, 7.885, 6.238], [5.16, 13.022, 12.31], [13.989, 7.83, 12.667], [5.888, 2.114, 0.696], [7.591, 10.403, 13.97], [9.799, 0.93, 2.641]]}}, "structure_relaxed_by_dft": {"cubic_cell_side_angstrom": 14.577, "positions_angstrom": {"Ge": [[7.962, 7.879, 14.23], [13.166, 10.021, 14.266], [7.889, 11.893, 6.898], [4.328, 1.699, 2.63], [4.42, 7.23, 5.093], [11.207, 5.415, 13.123], [13.501, 12.191, 5.899], [8.047, 5.249, 11.312], [2.039, 7.325, 13.466], [4.485, 14.387, 7.962], [2.912, 12.322, 11.283], [0.1, 9.698, 10.855], [2.658, 12.895, 6.98], [9.952, 11.816, 0.268], [14.395, 0.963, 7.05], [4.973, 8.201, 2.911], [12.225, 4.387, 11.147], [3.534, 6.62, 11.537], [8.12, 0.476, 8.686], [7.284, 9.733, 5.853]], "Sb": [[0.245, 12.239, 11.864], [10.937, 1.472, 14.241], [0.692, 3.726, 13.988], [10.018, 4.22, 9.601], [5.898, 5.038, 5.054], [7.197, 14.29, 1.384], [13.006, 8.806, 3.722], [12.493, 6.123, 0.764], [3.84, 10.64, 9.398], [2.809, 9.513, 2.217], [6.305, 2.435, 8.157], [9.201, 3.858, 13.908], [10.096, 4.916, 1.923], [8.009, 10.707, 10.664], [10.123, 0.019, 6.985], [0.954, 7.398, 2.679], [11.532, 10.357, 6.261], [4.011, 3.103, 6.086], [2.806, 10.748, 5.292], [1.087, 3.497, 9.238], [6.536, 12.843, 9.011], [10.192, 11.986, 8.252], [14.084, 4.601, 3.944], [0.812, 11.53, 14.569], [5.808, 5.876, 1.849], [3.044, 9.738, 13.965], [14.263, 0.282, 2.664], [5.589, 9.2, 11.247], [8.553, 13.448, 4.813], [1.853, 6.569, 5.375], [7.734, 4.871, 7.291], [11.446, 8.795, 1.319], [1.421, 0.858, 13.819], [9.524, 1.594, 10.702], [2.492, 5.51, 0.885], [0.598, 8.648, 6.983], [2.049, 8.399, 9.538], [14.28, 5.793, 10.201], [2.51, 4.022, 11.757], [4.906, 12.366, 0.616], [6.853, 10.133, 3.24], [12.951, 7.016, 7.989], [6.555, 6.928, 9.594], [8.417, 7.228, 2.209], [8.099, 2.942, 3.433], [3.871, 1.496, 12.34], [9.06, 8.247, 9.235], [13.126, 2.058, 12.101]], "Te": [[5.063, 8.89, 6.951], [13.009, 2.822, 1.897], [6.465, 3.022, 10.919], [0.314, 12.427, 8.143], [6.126, 1.031, 4.66], [8.705, 13.954, 13.557], [12.656, 0.056, 5.093], [10.452, 11.445, 3.915], [12.405, 9.308, 9.599], [9.625, 3.362, 5.764], [5.733, 6.479, 13.616], [2.709, 0.159, 10.002], [9.865, 7.638, 12.443], [4.982, 12.161, 4.11], [2.516, 3.542, 3.434], [12.094, 0.539, 9.959], [11.824, 6.333, 4.499], [13.682, 3.573, 6.513], [11.526, 11.359, 12.677], [1.994, 0.402, 5.486], [2.853, 14.231, 1.525], [12.699, 13.549, 0.8], [0.445, 11.693, 3.814], [3.165, 5.013, 8.042], [9.113, 7.943, 6.316], [5.168, 13.082, 12.493], [14.071, 7.939, 12.794], [6.024, 2.192, 0.583], [7.581, 10.474, 14.01], [9.875, 0.953, 2.579]]}}, "structure_as_vasp_had_left_it": {"cubic_cell_side_angstrom": 14.596, "positions_angstrom": {"Ge": [[7.975, 7.887, 14.273], [13.125, 10.03, 14.273], [7.905, 11.93, 6.884], [4.261, 1.433, 2.775], [4.45, 7.267, 5.129], [11.204, 5.402, 13.164], [13.551, 12.2, 5.873], [8.014, 5.23, 11.345], [2.017, 7.368, 13.494], [4.551, 14.367, 7.954], [2.901, 12.353, 11.29], [0.08, 9.721, 10.882], [2.702, 12.891, 6.966], [9.926, 11.828, 0.263], [14.455, 0.941, 7.04], [5.0, 8.196, 2.918], [12.223, 4.401, 11.166], [3.543, 6.667, 11.572], [8.139, 0.477, 8.705], [7.332, 9.768, 5.821]], "Sb": [[0.225, 12.281, 11.893], [10.909, 1.481, 14.333], [0.628, 3.771, 13.938], [10.007, 4.219, 9.636], [5.917, 5.059, 5.076], [7.132, 14.276, 1.406], [13.12, 8.759, 3.711], [12.494, 6.141, 0.788], [3.831, 10.653, 9.416], [2.85, 9.538, 2.195], [6.28, 2.399, 8.149], [9.18, 3.865, 13.963], [10.121, 4.91, 1.962], [8.044, 10.677, 10.687], [10.173, 0.036, 7.01], [1.036, 7.396, 2.702], [11.554, 10.378, 6.16], [3.986, 3.15, 6.065], [2.881, 10.775, 5.246], [1.087, 3.525, 9.219], [6.584, 12.829, 9.046], [10.232, 11.969, 8.201], [14.137, 4.595, 3.927], [0.747, 11.545, 0.021], [5.841, 5.844, 1.882], [3.025, 9.802, 13.952], [14.306, 0.267, 2.653], [5.593, 9.201, 11.272], [8.549, 13.544, 4.832], [1.889, 6.561, 5.425], [7.745, 4.84, 7.329], [11.441, 8.82, 1.37], [1.241, 0.891, 13.617], [9.521, 1.595, 10.736], [2.485, 5.479, 0.849], [0.636, 8.666, 7.003], [2.044, 8.402, 9.583], [14.275, 5.812, 10.203], [2.501, 4.064, 11.739], [4.853, 12.42, 0.572], [6.885, 10.141, 3.199], [12.972, 7.06, 7.973], [6.539, 6.922, 9.604], [8.435, 7.236, 2.245], [8.111, 2.925, 3.532], [3.81, 1.52, 12.32], [9.079, 8.205, 9.253], [13.082, 2.05, 12.127]], "Te": [[5.114, 8.959, 6.96], [13.059, 2.829, 1.853], [6.488, 2.966, 10.981], [0.347, 12.42, 8.126], [6.282, 1.147, 5.053], [8.677, 14.007, 13.621], [12.689, 0.049, 5.095], [10.445, 11.541, 3.867], [12.42, 9.348, 9.587], [9.726, 3.431, 5.813], [5.736, 6.515, 13.668], [2.728, 0.167, 9.963], [9.866, 7.634, 12.464], [5.047, 12.227, 4.075], [2.579, 3.483, 3.391], [12.116, 0.553, 9.942], [11.879, 6.303, 4.504], [13.756, 3.565, 6.499], [11.49, 11.375, 12.675], [2.039, 0.377, 5.463], [2.694, 14.236, 1.297], [12.705, 13.559, 0.81], [0.477, 11.702, 3.78], [3.17, 5.069, 8.063], [9.142, 7.961, 6.325], [5.188, 13.106, 12.451], [14.047, 7.938, 12.806], [5.971, 2.181, 0.752], [7.569, 10.481, 14.022], [9.889, 0.941, 2.629]]}}, "notes_on_the_results": {"why_null": "Values of youngs_modulus_gpa, bulk_modulus_gpa and shear_modulus_gpa that aren't known to be sound are left out."}, "run_times": ["melt and quench on a learned NEP in LAMMPS, and an anneal on PET-MAD-S 1.6, 6 runs (98 to 102 atoms): 738 to 1,216 s each on 4 vCPUs (AMD EPYC, Intel Xeon).", "r²SCAN+rVV10 relaxation in our DFT code, 6 runs (98 to 102 atoms): 90 to 456 s each on 8 vCPUs (AMD EPYC, Intel Xeon).", "r²SCAN optical spectrum and HSE06 levels in our DFT code, 6 runs (98 to 102 atoms): 107 to 153 s each on 16 vCPUs (AMD EPYC, Intel Xeon)."]}